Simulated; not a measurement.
{"step": "HCHO* → HCO* + H*", "covered_by": "PF3*, 4 in the cell, or 3.6 a nm²", "face": "Mo(110)", "about": "Part of a network of reactions for the thermal atomic layer deposition of Mo on itself. The slab was cut from the crystal at rev-vdW-DF2's lattice (a = 3.149 Å), and is 6.7 Å thick, with its lowest 50% of atoms held. In rev-vdW-DF2's tests of this slab with Cl, CO and an adatom, a finer k-mesh than the energies' moved an energy of adsorption by up to 0.03 eV (1.5%), a wider cell (where the site was the same) by 0.02 eV (0.8%), and more held layers by 0.02 eV (0.9%), where the percentages are of those energies' mean size. ", "method": "Plane-wave PAW DFT in our DFT code. rev-vdW-DF2 made the structures and vibrations, from starts that learned potentials proposed, and r²SCAN+rVV10, optB88-vdW and RPBE are single points on those structures. optB88-vdW is close kin to rev-vdW-DF2, so their agreement shows little. RPBE has no dispersion, so it binds large fragments too weakly, to the slab and to each other. A star marks what is adsorbed. Energies are electronic, with no zero-point energy unless they say so. PET-MAD ran with D3 dispersion. The slab is Mo64, with its lowest 32 atoms held, in a cell of 1.12 nm² by 22.5 Å, with a dipole correction. Its k-mesh is 2×2 shifted for structures and 3×3 for energies, which are extrapolated from a Gaussian smearing of 0.2 eV. Each energy had a search for lower electronic states. rev-vdW-DF2's also tested for a magnet, and the other methods have spin only where it found one. In a bond or a structure the slab's atoms are marked (s) and the layer's (l), and z is from the slab's highest atom under the layer alone. Atoms count as bonded within 1.22 times the sum of their covalent radii plus 0.1 Å, and hollows of different stacking aren't told apart. Wavenumbers are with the slab held still, so by the reduced mass the stretch of a bond to one of its atoms is too low, by up to about half where that atom is much the lighter. The layer is held still too, so the stretch of a heavy atom's bond to one of its light atoms can be several times too low. The layer's copies are spectators, and whatever the equation names is added to them. Every structure has that same count, which stay whole on the slab but are arranged anew, and its energy is taken against the layer alone, as its own search arranged it, which needn't be the lowest way. What is added can squeeze the spectators into the rest of a small cell, which can cost more than on a wide face at this coverage. Only a metal atom that is added, bare or in a complex, may bond to spectators, and not if one of its ligands is their like. Any other bond to one counts as another species, and so as another step. Whether such a layer would form, or last at a process's temperature, isn't tested here. Each reactant and product is at its lowest found, in a cell of its own with the whole layer.", "the_layer_alone_in_rev-vdW-DF2": {"copies_by_their_bonds": {"P to 2 Mo": 4}}, "search": "The learned potential PET-MAD began 18 scans and 40 guesses with the bonds half made, tried tops in 64 further arrangements of the spectators, and refined the lowest. DFT tried 3 of its lowest paths, and a lower one may exist. Moves between sites, of the spectators too, are taken to be faster than the step.", "known_errors": ["Against 15 barriers of small molecules on Ru, Rh, Ir and NiAl, derived from measurements (three are those of functionals that match molecular beams, one of them RPBE), the mean absolute error was 0.41 eV (46% of the mean size) in rev-vdW-DF2, 0.50 (55%) in r²SCAN+rVV10, 0.35 (39%) in optB88-vdW and 0.16 (18%) in RPBE. On average rev-vdW-DF2 put the 7 from the gas 0.56 eV (77%) too low, the 5 splittings on the surface 0.29 eV (31%) too low and the 3 recombinations 0.28 eV (22%) too high. In rev-vdW-DF2, 29 differences between them of over 0.2 eV (0.87 on average) were 58% off, and 86% had the right sign. So rev-vdW-DF2 missed our pass mark (0.2 eV and 25%, with differences under 50% off and 85% right in sign). RPBE met it. Trends between faces are barely tested. No measured case had a halogen, a precursor or a large ligand, or was on Mo or a silicide.", "That check is of clean faces. Among spectators only two values were checked, water's binding among O on Ru and CO's barrier to burning among O on Rh (with 0.44 of a layer, against the measured 0.5), and the mean absolute error was 0.18 eV (20% of the mean size) in rev-vdW-DF2, 0.33 (37%) in r²SCAN+rVV10, 0.18 (21%) in optB88-vdW and 0.27 (30%) in RPBE. These are too few for a pass.", "A lower arrangement may exist. A fragment that is no step's reactant has seldom had such a start.", "Of 161 random states and tops on covered faces, a search twice as long from another seed found one lower by over 0.1 eV for 29 (18%), by 1.12 eV at most, and only a higher one for 25. It found one for 1 of the 2 that had none.", "In 14 random cases with no spin in the narrower cells, VASP's r²SCAN+rVV10 gave the saddles' heights over their two ends within 0.008 eV of this program's on average (1.0% of their mean size), and 0.04 eV at worst."], "outcome": "The top is a saddle that was converged on DFT's forces, with a negative curvature along its mode. DFT relaxations from its two sides gave the structures before and after it. Those could stop at 0.05 eV/Å, so either may be a shelf and no true minimum.", "top_above_the_reactants_eV": {"covered": {"rev-vdW-DF2": 0.41, "r²SCAN+rVV10": 0.51, "optB88-vdW": 0.42, "RPBE": 0.32, "range": "0.19 eV, 46% of their mean size (0.10 eV without RPBE)"}, "clean": {"rev-vdW-DF2": 0.41, "r²SCAN+rVV10": 0.43, "optB88-vdW": 0.43, "RPBE": 0.42}}, "top_above_the_free_molecule_eV": {"covered": {"rev-vdW-DF2": -2.05, "r²SCAN+rVV10": -2.22, "optB88-vdW": -1.99, "RPBE": -1.27, "range": "0.95 eV, 50% of their mean size (0.23 eV without RPBE)", "signs": "agree"}, "clean": {"rev-vdW-DF2": -1.98, "r²SCAN+rVV10": -2.25, "optB88-vdW": -1.9, "RPBE": -1.15}}, "top_above_the_products_eV": {"covered": {"rev-vdW-DF2": 0.82, "r²SCAN+rVV10": 0.9, "optB88-vdW": 0.79, "RPBE": 0.77, "range": "0.13 eV, 16% of their mean size (0.11 eV without RPBE)"}, "clean": {"rev-vdW-DF2": 0.87, "r²SCAN+rVV10": 0.93, "optB88-vdW": 0.88, "RPBE": 0.84}}, "reaction_energy_eV": {"covered": {"rev-vdW-DF2": -0.41, "r²SCAN+rVV10": -0.39, "optB88-vdW": -0.37, "RPBE": -0.45, "range": "0.08 eV, 20% of their mean size (0.04 eV without RPBE)", "signs": "agree"}, "clean": {"rev-vdW-DF2": -0.46, "r²SCAN+rVV10": -0.49, "optB88-vdW": -0.44, "RPBE": -0.42}}, "rise_of_the_top_from_the_clean_face_eV": {"rev-vdW-DF2": -0.06, "r²SCAN+rVV10": 0.03, "optB88-vdW": -0.09, "RPBE": -0.12, "range": "0.15 eV, of values near zero (0.12 eV without RPBE)", "signs": "too near zero to tell"}, "rates": {"about": "By transition-state theory, at kT/h over the highest in free energy of the top and the two sides, with no tunnelling, diffusion or count of equivalent paths. Where two fragments meet, a constant is per site, and is to be multiplied by both coverages. The adsorbate's atoms vibrate harmonically on a rigid slab, with imaginary modes and those under 50 cm⁻¹ raised to that, which understates the entropy of what is loosely bound. They leave out the layer's own vibrations and the entropy of its arrangements.", "°C": [200, 300, 400], "forward": {"rev-vdW-DF2_zero_point_change_to_the_top_eV": -0.13, "rev-vdW-DF2_prefactor_over_the_top_at_300_°C_per_s": "9.4e+12", "log10_rate_constant_per_s": {"rev-vdW-DF2": [9.9, 10.5, 10.9], "r²SCAN+rVV10": [8.9, 9.6, 10.2], "optB88-vdW": [9.8, 10.4, 10.8], "RPBE": [10.8, 11.3, 11.6], "range": [1.9, 1.7, 1.4], "range_without_RPBE": [1.0, 0.9, 0.7]}}, "backward": {"rev-vdW-DF2_zero_point_change_to_the_top_eV": -0.02, "rev-vdW-DF2_prefactor_over_the_top_at_300_°C_per_s": "1.1e+13", "log10_rate_constant_per_s": {"rev-vdW-DF2": [4.4, 5.9, 7.0], "r²SCAN+rVV10": [3.6, 5.3, 6.5], "optB88-vdW": [4.7, 6.2, 7.2], "RPBE": [4.9, 6.4, 7.4], "range": [1.3, 1.1, 0.9], "range_without_RPBE": [1.1, 0.9, 0.7]}}, "from_the_gas": {"about": "Of an ideal gas that is trapped at every collision, and then either leaves or takes this step, on 15 sites a nm². It assumes a free way to where the path begins, which may be a ready hole in the layer, so the real chance may be orders of magnitude lower.", "collisions_per_site_and_s_at_10_Pa": [15000.0, 13000.0, 12000.0], "log10_chance_per_collision_if_the_way_in_is_free": {"rev-vdW-DF2": [0.0, 0.0, 0.0], "r²SCAN+rVV10": [0.0, 0.0, 0.0], "optB88-vdW": [0.0, 0.0, 0.0], "RPBE": [0.0, 0.0, 0.0], "range": [0.0, 0.0, 0.0], "range_without_RPBE": [0.0, 0.0, 0.0]}}}, "in_rev-vdW-DF2": {"apart": {"HCHO*": "C to 3 Mo; H to 1 Mo; O to 2 Mo", "HCO*": "C to 3 Mo; O to 2 Mo", "H*": "H to 3 Mo"}, "along_the_path": {"before": {"eV_against_the_top_on_the_structures_mesh": -0.43, "parting_C1–H2_Å": 1.15, "bonded": "C to 3 Mo; H to 1 Mo; O to 2 Mo"}, "top": {"eV_against_the_top_on_the_structures_mesh": 0.0, "parting_C1–H2_Å": 1.61, "bonded": "C to 3 Mo; H to 1 Mo; O to 2 Mo"}, "after": {"eV_against_the_top_on_the_structures_mesh": -0.81, "parting_C1–H2_Å": 3.23, "bonded": "C to 3 Mo; H to 3 Mo; O to 2 Mo"}}, "at_the_top": {"bonds_to_the_slab_Å": {"C1–Mo(s)": [2.15, 2.41, 2.55], "H2–Mo(s)": [1.79], "O4–Mo(s)": [2.12, 2.16]}, "own_bonds_Å": {"C1–H3": 1.1, "C1–O4": 1.4}, "bader_charge_e": -1.06, "bader_charges_e": {"C1": 0.03, "H2": -0.14, "H3": 0.11, "O4": -1.05}, "work_function_eV": {"the_layer_alone": 5.43, "with_it": 5.57}, "wavenumbers_cm-1": "974i 184 234 324 407 506 682 835 948 1198 1664 2981", "to_the_nearest_spectators_Å": ["H3–F(l) 2.61", "H3–F(l) 2.63", "H2–F(l) 2.99"], "structure_Å": "C1 0.00 0.00 1.59; H2 0.17 1.60 1.67; H3 0.44 -0.32 2.55; O4 -1.39 -0.05 1.62; Mo(s) -1.14 -1.39 -0.01; Mo(s) 1.48 -1.33 0.00; Mo(s) 0.68 1.25 -0.02; Mo(s) -2.18 1.18 0.03; F(l) 2.69 0.74 3.31; F(l) 1.92 -2.42 3.14; F(l) -1.51 3.62 3.11"}}, "doubts": ["The barrier to getting through the layer from the gas has no estimate here, and may be what limits this step."], "run_times": ["a search for a fragment's layers with the learned potential PET-MAD (100 atoms): 1,724 s on 16 vCPUs (AMD EPYC).", "anneals by molecular dynamics, and relaxations with a learned potential, and not DFT (80 atoms): 136 s on one shared H100.", "relaxations with a learned potential, and not DFT (80 atoms): 2 s on one shared H100.", "rev-vdW-DF2 relaxation of a slab in our DFT code, 4 runs (80 atoms): 126 to 213 s each on 16 vCPUs (AMD EPYC).", "rev-vdW-DF2 single point on a slab in our DFT code, with a search for lower electronic states, 3 runs (80 to 84 atoms): 33 to 343 s each on 16 vCPUs (AMD EPYC).", "a search for a fragment's poses with the learned potential PET-MAD (68 atoms): 79 s on 16 vCPUs (AMD EPYC).", "a search for a step's saddles with the learned potential PET-MAD, 2 runs (68 to 84 atoms): 468 to 841 s each on 16 vCPUs (AMD EPYC).", "a search for a fragment's poses among spectators with the learned potential PET-MAD (84 atoms): 565 s on 16 vCPUs (Intel Xeon).", "rev-vdW-DF2 search for a saddle and its ends in our DFT code, with the learned potential PET-MAD choosing the steps (84 atoms): 1,179 s on 16 vCPUs (AMD EPYC).", "r²SCAN+rVV10 single point on a slab in our DFT code, with a search for lower electronic states, 2 runs (80 to 84 atoms): 118 to 135 s each on 16 vCPUs (AMD EPYC).", "optB88-vdW single point on a slab in our DFT code, with a search for lower electronic states, 2 runs (80 to 84 atoms): 39 to 71 s each on 16 vCPUs (AMD EPYC).", "RPBE single point on a slab in our DFT code, with a search for lower electronic states, 2 runs (80 to 84 atoms): 34 to 88 s each on 16 vCPUs (AMD EPYC, Intel Xeon).", "rev-vdW-DF2 force constants of an adsorbate by finite differences in our DFT code (84 atoms): 316 s on 16 vCPUs (AMD EPYC)."]}